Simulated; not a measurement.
{"formula": "VPd5Zn", "space_group": "P4/mmm", "property": "altermagnetism and spin splitting", "method": {"name": "r²SCAN", "program": "dft", "known_error": "Its classing of a given order agreed with a second analysis for all 137 antiferromagnets in our tests, so it is as sure as the calculated order and structure."}, "notes": ["In the calculated order, spins are opposed in all of the V–V pairs at 3.92 Å and in none at 5.54 Å. The real crystal's pattern can be another.", "The remaining notes are on the crystal's structure and ground state.", "r²SCAN can give a metal moments that are too large, or that the real one lacks, and can choose the wrong order."], "values": {"is_altermagnet": false, "largest_spin_moment_within_a_sphere_μB": 1.54}, "structure": {"cell": {"a": 3.917, "c": 6.969}, "sites": [["V", "1a", 0, 0, 0], ["Pd", "1c", 0.5, 0.5, 0], ["Pd", "4i", 0, 0.5, 0.2693], ["Zn", "1d", 0.5, 0.5, 0.5]], "relaxed_in": "r²SCAN", "starting_structure": "a calculated one from the Alexandria database"}, "ground_state": {"method": "r²SCAN", "program": "dft", "energy_above_hull_meV_per_atom": 87, "magnetic_order": "antiferromagnetic"}, "notes_on_the_results": {"notes": ["It isn't an altermagnet, since a translation takes one spin's atoms to the other's, which makes the two spins' bands the same at every k-point. None of the orders that were searched is one."]}}